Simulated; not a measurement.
{"formula": "Mg2TaIr3", "space_group": "Cmmm", "property": "Bader charges", "method": {"name": "r²SCAN, with Bader's analysis of the density", "program": "our DFT code", "known_error": "In our tests on over 100 crystals, our DFT code's and VASP's mean charges of an element differed by 0.01 e in the median, and by about 0.3 e at most, in perchlorates, where our DFT code's match a calculation with all the electrons."}, "notes": ["Sites are numbered by element in the order of the structure's list, and are given only where an element's atoms differ by 0.05 e or more.", "A Bader charge is not an oxidation state: in a salt it's usually smaller, and in an alloy it also counts how the atoms share the space.", "Our own script averages the atoms' charges, and gives any maximum of the density on a bond between two like atoms of a non-metal or metalloid to those atoms.", "Electrons between the atoms, as in an electride, count as an atom's unless the density has a maximum there.", "The values leave out spin–orbit coupling."], "structure": {"cell": {"a": 4.432, "b": 13.288, "c": 6.209}, "sites": [["Mg", "2a", 0, 0, 0], ["Mg", "2d", 0, 0, 0.5], ["Mg", "4i", 0, 0.333, 0], ["Ta", "4j", 0, 0.339, 0.5], ["Ir", "4l", 0, 0.5, 0.2514], ["Ir", "8n", 0, 0.1695, 0.2578]], "relaxed_in": "r²SCAN", "starting_structure": "a calculated one from the Alexandria database"}, "values": {"mean_charges_e": {"Mg": 1.62, "Ta": 1.7, "Ir": -1.65}, "charges_of_unlike_sites_e": {"Ir1": -1.72, "Ir2": -1.61}, "mean_basin_volumes_Å3": {"Mg": 4.8, "Ta": 11.8, "Ir": 23.3}}, "ground_state": {"method": "r²SCAN", "program": "our DFT code", "energy_above_hull_meV_per_atom": 0, "magnetic_order": "none"}, "run_times": {"this_property": ["Our DFT code, r²SCAN single point with Bader charges (12 atoms, 480 k-points): 58 s on 4 vCPUs (AMD EPYC)."]}}